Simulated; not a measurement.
{"formula": "Ag2SiTe3", "space_group": "P2_1/c", "property": "band gap under pressure", "method": {"name": "r²SCAN+rVV10, from cells of slightly less and more volume with the shape and atoms relaxed, at 0 K", "program": "dft", "known_error": "In our tests of r²SCAN on nine mostly stiff crystals without moments, the gap's dE/d ln V was on average 1.0 eV from the measured one and its dE/dP 7 meV per GPa, though a soft crystal's error per GPa can be many times that."}, "notes": ["The slopes leave out spin–orbit coupling, which can change them.", "The remaining notes are on the crystal's structure and ground state.", "r²SCAN+rVV10 puts Cu's and Ag's filled d levels too high, so such a compound's gap is typically 0.6 to 1.1 eV too narrow, and can close."], "caution": "Some of these results are doubtful; see the notes after them.", "structure": {"cell": {"a": 7.189, "b": 7.322, "c": 14.756, "beta": 117.59}, "sites": [["Ag", "4e", 0.0135, 0.1513, 0.3485], ["Ag", "4e", 0.2556, 0.5444, 0.763], ["Si", "4e", 0.3373, 0.6533, 0.5019], ["Te", "4e", 0.0153, 0.7381, 0.8479], ["Te", "4e", 0.3362, 0.1955, 0.0232], ["Te", "4e", 0.3885, 0.6933, 0.1614]], "relaxed_in": "r²SCAN+rVV10", "starting_structure": "a guess, made by putting other elements into another crystal's structure, and relaxing or resizing it with learned potentials"}, "values": {"gap_slope_with_pressure_meV_per_GPa": -80.8, "gap_slope_with_log_volume_eV": 2.82, "least_direct_gap_slope_with_log_volume_eV": 0.31, "hydrostatic_bulk_modulus_GPa": 34.9}, "ground_state": {"method": "r²SCAN+rVV10", "program": "dft", "energy_above_hull_meV_per_atom": 15, "band_gap_eV": 0.76, "band_gap_with_spin_orbit_eV": 0.66, "magnetic_order": "none"}, "notes_on_the_results": {"notes": ["With 2% less and more volume (steps of 0.02 in ln V), and the shape and atoms relaxed, the pressure changes by +0.74 and −0.66 GPa, which is a bulk modulus of 34.9 GPa. Each 1% of volume changes a by 0.31%, b by 0.31% and c by 0.39%, and the angles too.", "The r²SCAN+rVV10 gap changes by −55 meV when squeezed and by +57 meV when stretched, so dE/d ln V is 2.82 eV and dE/dP is −80.8 meV per GPa.", "The least direct gap changes by −4 meV when squeezed and by +8 meV when stretched, so its dE/d ln V is 0.31 eV and its dE/dP is −8.8 meV per GPa. The two sides differ, so that slope is rough.", "A slope of under 1 eV in the volume is within the method's error, so even its sign is unsure."]}, "run_times": {"this_property": ["r²SCAN+rVV10 relaxation in a fixed cell, 7 runs (24 atoms, 75 k-points): from 24 s (3 steps) to 61 s (5 steps) on 16 vCPUs (AMD EPYC), summing to 5.0 min.", "r²SCAN+rVV10 single point with band energies, 3 runs (24 atoms, 36 k-points, bands at 42 k-points): 22 to 27 s each on 16 vCPUs (AMD EPYC), summing to 72 s.", "Together these used 99 vCPU-minutes."]}}